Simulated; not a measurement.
{"formula": "Zr3Ni2Pd2Sb4", "space_group": "Pm", "property": "Seebeck coefficient against doping and temperature", "of": {"carriers": "holes"}, "method": {"name": "Boltzmann equation at a constant relaxation time, on HSE06's bands with spin–orbit coupling, as our own script fitted them to its levels and r²SCAN's", "program": "The DFT code and BoltzTraP2 26.3.1", "known_error": "In our tests on five undoped semimetals at 300 K, it had the wrong sign in two, and missed the measured coefficients by 8 to 79 μV/K, while it gave another, Fe₂VAl, a false gap of about 1 eV. In later tests with the DFT code on ScAs and WSi₂, whose bands overlap by over 1 eV, it had the right signs, and missed their small coefficients by up to 7 μV/K. Our only test on a doped crystal whose bands overlap by over 0.1 eV in r²SCAN was Cu₃SbSe₄, which is really a semiconductor, and there it missed measured coefficients by up to 370 μV/K."}, "notes": ["BoltzTraP2 interpolated the bands from 687 k-points that symmetry leaves distinct, and misses further points near the edges by about 3 meV.", "Each mass is that of one parabolic band with as many holes and the same conductivity or Seebeck coefficient. Those are of the holes alone, and count the undoped crystal's own among them.", "The values without an axis are for grains of all orientations side by side. In so low a symmetry the axes are the conductivity's principal ones, which are found anew at each doping and temperature.", "While one sign of carrier conducts, the coefficient depends on how the relaxation time changes with energy, and not on its length. The second set of values has scattering in proportion to the density of states, which in doped crystals missed measurements by more, nearly always falling short, and sometimes had the wrong sign. Among undoped semimetals it had the measured sign in CoSi, NbP, NbAs, TaAs and ScAs, but on r²SCAN's bands not in Fe₂VAl.", "Doping only moves the Fermi level in the static crystal's bands, which is crude at 10²¹ per cm³. Phonon drag and polarons are left out, and whether the crystal can be so doped or so heated isn't calculated."], "caution": "Some of these results are doubtful; see the notes after them.", "values": {"net_doping_per_cm3": [1e+18, 1e+19, 1e+20, 1e+21], "seebeck_coefficient_microvolt_per_K": {"300 K": [-17, -16, -14, 9], "600 K": [-20, -20, -18, 5], "900 K": [-23, -23, -21, -4]}, "seebeck_coefficient_with_scattering_by_density_of_states_microvolt_per_K": {"300 K": [32, 32, 36, 9], "600 K": [49, 49, 49, 12], "900 K": [44, 44, 42, 12]}, "seebeck_coefficient_by_axis_microvolt_per_K": {"best conducting": {"300 K": [12, 13, 14, 13], "600 K": [23, 23, 24, 20], "900 K": [25, 25, 25, 21]}, "second": {"300 K": [-37, -37, -36, 0], "600 K": [-52, -51, -50, -23], "900 K": [-60, -60, -59, -46]}, "third": {"300 K": [-72, -72, -74, 1], "600 K": [-104, -104, -106, -39], "900 K": [-112, -112, -112, -67]}}, "conductivity_over_relaxation_time_1e18_per_ohm_m_s": {"300 K": [37, 36, 36, 38], "600 K": [38, 38, 38, 38], "900 K": [40, 40, 40, 38]}, "conductivity_over_relaxation_time_by_axis_1e18_per_ohm_m_s": {"best conducting": {"300 K": [56, 56, 57, 79], "600 K": [60, 60, 61, 77], "900 K": [64, 64, 65, 76]}, "second": {"300 K": [39, 38, 37, 28], "600 K": [39, 39, 38, 28], "900 K": [39, 39, 38, 29]}, "third": {"300 K": [15, 15, 14, 6.1], "600 K": [17, 16, 15, 7.8], "900 K": [18, 18, 17, 10]}}, "undoped_seebeck_coefficient_microvolt_per_K": {"300 K": -17, "600 K": -20, "900 K": -23}, "undoped_seebeck_coefficient_with_scattering_by_density_of_states_microvolt_per_K": {"300 K": 32, "600 K": 49, "900 K": 44}, "undoped_seebeck_coefficient_by_axis_microvolt_per_K": {"best conducting": {"300 K": 12, "600 K": 23, "900 K": 25}, "second": {"300 K": -37, "600 K": -52, "900 K": -60}, "third": {"300 K": -72, "600 K": -104, "900 K": -112}}, "undoped_conductivity_over_relaxation_time_1e18_per_ohm_m_s": {"300 K": 37, "600 K": 38, "900 K": 40}, "undoped_conductivity_over_relaxation_time_by_axis_1e18_per_ohm_m_s": {"best conducting": {"300 K": 56, "600 K": 60, "900 K": 64}, "second": {"300 K": 39, "600 K": 39, "900 K": 39}, "third": {"300 K": 15, "600 K": 17, "900 K": 18}}, "undoped_carriers_of_each_sign_per_cm3": {"300 K": 4.7e+20, "600 K": 5.5e+20, "900 K": 6.7e+20}, "fermi_level_below_the_valence_band_top_eV": {"300 K": [0.29, 0.29, 0.3, 0.44], "600 K": [0.3, 0.31, 0.32, 0.44], "900 K": [0.33, 0.33, 0.34, 0.45]}, "conductivity_mass_in_electron_masses": {"300 K": [0.63, 0.63, 0.64, 0.78], "600 K": [0.67, 0.67, 0.68, 0.86], "900 K": [0.77, 0.77, 0.78, 0.99]}, "seebeck_mass_in_electron_masses": {"300 K": [0.7, 0.7, 0.71, 0.5], "600 K": [0.66, 0.66, 0.66, 0.44], "900 K": [0.59, 0.59, 0.58, 0.41]}, "highest_power_factor_over_relaxation_time_1e10_W_per_m_K2_s": {"300 K": 0.34, "600 K": 0.1}, "doping_at_that_power_factor_per_cm3": {"300 K": 9e+20, "600 K": 1e+21}, "seebeck_coefficient_at_that_power_factor_microvolt_per_K": {"300 K": 10, "600 K": 5}, "overlap_of_these_bands_eV": 0.44}, "structure": {"cell": {"a": 6.915, "b": 4.145, "c": 7.688, "beta": 90.27}, "sites": [["Zr", "1a", 0, 0, 0], ["Zr", "1a", 0.477, 0, 0.9081], ["Zr", "1b", 0.5398, 0.5, 0.4968], ["Ni", "1a", 0.4023, 0, 0.2594], ["Ni", "1b", 0.623, 0.5, 0.1438], ["Pd", "1a", 0.8624, 0, 0.6337], ["Pd", "1b", 0.1738, 0.5, 0.7726], ["Sb", "1a", 0.2512, 0, 0.5667], ["Sb", "1a", 0.7736, 0, 0.3017], ["Sb", "1b", 0.2551, 0.5, 0.128], ["Sb", "1b", 0.7614, 0.5, 0.8313]], "relaxed_in": "r²SCAN", "starting_structure": "a calculated one from the Open Quantum Materials Database"}, "ground_state": {"method": "r²SCAN", "program": "dft", "energy_above_hull_meV_per_atom": 108, "magnetic_order": "none"}, "notes_on_the_results": {"notes": ["The bands are r²SCAN's, corrected by a fit to HSE06's own levels at 50 k-points. Near the edges the fit misses a point that is left out of it by about 11 meV, on average.", "The bands have an overlap of 0.44 eV, against an overlap of 0.36 eV in r²SCAN with spin–orbit coupling. A narrow gap or an overlap can change much with the method, and these results with it. HSE06 was made self-consistent on a thin k-mesh, which can widen a narrow gap by about 0.05 eV.", "Within 0.3 eV of their top, the valence bands have maxima at Γ (one valley) and at a point near k = (0.35, 0, 0.06) (2 valleys, 0.08 eV lower). Here k is in the reciprocal axes of the conventional cell. Valleys with a barrier of under 15 meV between them count as one.", "If the real crystal has a gap, even HSE06 may leave it too narrow or closed, since the structure was relaxed without one, which can move the bonds that set it.", "The undoped crystal's own electrons and holes change the coefficient by 10 μV/K or more up to 10²⁰ per cm³ at 300 K, up to 10²¹ at 600 K and up to 10²¹ at 900 K, and the second set's often at heavier doping and lower temperature too. Those values, of which some even have their sign reversed, hang on the overlap, and on giving electrons and holes the same relaxation time.", "The undoped values hang on the overlap, and the coefficient above all on the assumption that electrons and holes have the same relaxation time. At 300, 600 and 900 K the two sets disagree even in its sign, so the bands alone don't settle it.", "The highest power factor is sought among the dopings of 10¹⁷ to 10²¹ per cm³ that give the coefficient the carriers' own sign, and leave the Fermi level within 0.5 eV of the overlap. At 600 K it is still rising at one of those limits. At 900 K there is no such doping. At 300 and 600 K its coefficient is under 100 μV/K in size, so the carriers' own conduction of heat would leave a poor thermoelectric."]}, "run_times": {"this_property": ["r²SCAN+SOC single point with band energies, 14 runs (11 atoms, 224 k-points): from 37 s (bands at 9 k-points) to 2.6 min (bands at 85 k-points) on 16 vCPUs, summing to 25 min.", "Gaussian-process model of a hybrid's correction to the bands, 4 runs: 6 to 7 s each on 4 vCPUs (Intel Xeon), summing to 26 s.", "HSE06+SOC single point with band energies, 4 runs (11 atoms, 18 k-points, light settings): from 4.0 min to 6.2 min (both of those: bands at 9 k-points) on 16 vCPUs (Intel Xeon), summing to 20 min.", "BoltzTraP2, band interpolation and Boltzmann transport (11 atoms, 22 bands, 687 irreducible k-points): 59 s on 4 vCPUs (Intel Xeon).", "BoltzTraP2, band interpolation and search for valleys (11 atoms, 22 bands, 687 irreducible k-points): 28 s on 4 vCPUs (Intel Xeon).", "Together these used 12 vCPU-hours."]}}